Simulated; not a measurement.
{"property": "adsorption energy", "adsorbate": "ZrCp(NMe2)3", "adsorbate_name": "(cyclopentadienyl)tris(dimethylamido)zirconium", "adsorbate_formula": "C11H23N3Zr", "surface": "bare Rh(111)", "series": ["Adsorption of compounds of Zr on bare Rh(111), changing the ligands", "Adsorption of ZrCp(NMe2)3 on the close-packed faces of bare metals, changing the metal"], "definition": "The energy of the slab with one adsorbate, less those of the relaxed clean slab and the free adsorbate, so that a negative one means binding. It has no zero-point, thermal or spin–orbit term.", "method": "Plane-wave PAW DFT, with a dipole correction and Gaussian smearing of 0.2 eV, extrapolated to none. r²SCAN+rVV10 relaxed the slabs at a cutoff of 570 eV with a shifted 2×2 mesh, and their energies are single points with a Γ-centred 3×3 mesh. rev-vdW-DF2 and vdW-DF2 each relaxed the lowest structure and its references again, with no search of its own (so a looser form may be lower in it) and with the slab scaled to its own lattice, at 510 eV (570 for vdW-DF2). The free adsorbate is in a box, at Γ with 0.01 eV of smearing, relaxed from a conformer that the learned potential OrbMol chose. The DFT code's cutoffs are the middle of a smooth edge, and its single points have its search for lower electronic states. The slab's runs have no spin, though r²SCAN+rVV10 would lower the clean one's free energy at this smearing by 0.10 eV by making it magnetic, which is probably an artefact.", "slab": "The slab was cut from the bulk crystal, with 4 atomic layers. The lowest 2 are held at the bulk's places. Its cell has 64 Rh, and one adsorbate on one side, which is 1.01 per nm².", "search": "The learned potential PET-MAD with D3 and another learned potential proposed poses from 240 starts and 48 further moves. DFT took a few steps in 12 trials, and went on to relax 3. The search was for the whole molecule, and didn't look for its reactions, whose products may lie much lower. A further search with PET-MAD, from 80 more starts, let the molecule's ligands slip on its metal, and DFT's trials include its best whole poses. Starts were put in contact, so a barrier may lie between the gas and a structure here.", "known_errors": "Against 16 measured energies of NH₃ and small organic molecules on Cu, Ag, Au and Pt, r²SCAN+rVV10 failed our check. It missed them by 0.22 eV on average (31% of their mean), always binding too strongly, and changes between like cases by 0.22 eV (42%). The other methods' errors in the energies were 11% in rev-vdW-DF2, 34% in vdW-DF2 and 55% in RPBE (4 cases). None of those adsorbates had Zr. Against the RPA on its own structures, on Cu, Ru, Mo and TiN, r²SCAN+rVV10 bound molecules more strongly by 0.42 eV on average (44%, in 38 cases), and atoms and radicals by 0.45 eV (12%, in 17). rev-vdW-DF2 did so by 21% and 13%. In 70 random cases, two searches that were at least as thorough as this one differed by over 0.05 eV in five (by up to 1.2 eV, or about 50%), and in a sixth only one of them found a minimum with the molecule whole. So a lower structure is missed in a few per cent or more. In 25 cases, 1.3 to 2 times the area moved the energy by 0.02 eV on average (1%), and 0.19 at most. On ten metallic faces two more held layers moved CO's and O's energies by 0.06 eV on average (2%), and by 0.13 at most.", "adsorption_energy_eV": {"r²SCAN+rVV10": -3.8, "rev-vdW-DF2": -3.06, "vdW-DF2": -1.65}, "agreement": "The 3 functionals agree on the sign. They span 2.15 eV, or 57% of r²SCAN+rVV10's value.", "log10_of_the_desorption_rate_per_s": {"about": "Only an estimate, which takes the binding energy for the barrier. Its prefactor of 1e16 per second is assumed, and could be off by two or three powers of ten. Each 0.1 eV of error in the energy is about another, and r²SCAN+rVV10 mostly binds too strongly, so the true rate is probably higher, and may lie outside the range. A reaction may come first.", "150 °C": {"r²SCAN+rVV10": -29, "range_over_the_functionals": [-29, -4]}, "300 °C": {"r²SCAN+rVV10": -17, "range_over_the_functionals": [-17, 1]}}, "in_r²SCAN+rVV10": {"geometry": {"about": "A bond here is a distance within 0.4 Å of the sum of two covalent radii, or 0.3 Å with H.", "binding": "3 of its N are each bonded to 1 Rh of the surface.", "bonds_to_the_surface": {"adsorbate N (which had bonds to 2 C and 1 Zr) to surface Rh": {"ang": [2.13, 2.14, 2.14], "bond_index_ICOBI": [0.38, 0.38, 0.38]}}, "height_of_its_lowest_N_over_the_outermost_Rh_ang": 2.3, "its_most_changed_bonds_free_and_adsorbed_ang": {"Zr–N": [[2.061, 2.197], [2.061, 2.194], [2.073, 2.197]], "Zr–C": [[2.536, 2.642], [2.561, 2.655], [2.585, 2.673], [2.567, 2.648]], "C–H": [[1.1, 1.118], [1.102, 1.119], [1.1, 1.116], [1.1, 1.114]]}, "largest_move_in_the_slab_but_for_H_ang": {"Rh": 0.29}, "shortest_distance_to_its_periodic_images_ang": 2.74}, "parts_of_the_energy_eV": {"straining_the_slab": 0.77, "straining_the_adsorbate": 1.54, "between_its_periodic_images_without_the_slab": -0.07, "joining_the_two_in_those_shapes": -6.04}, "rVV10's_term_within_the_whole_eV": -1.55, "bader_charges_e": {"net_on_the_adsorbate's_atoms": 0.21, "at_its_closest_bonds_before_and_after": {"adsorbate N (which had bonds to 2 C and 1 Zr)": [-1.25, -1.13], "surface Rh": [-0.06, 0.01]}}, "dipole_of_the_free_adsorbate_debye": 0.41, "work_function_clean_and_covered_eV": [5.23, 3.28], "d_band_centre_of_the_clean_site_from_the_fermi_level_eV": {"Rh": -1.91}, "other_relaxed_structures": [{"binding": "Its Zr is bonded to 2 Rh of the surface; 3 of its N are each bonded to 1 Rh of the surface; 1 of its H is bonded to 1 Rh of the surface; 1 of its C is bonded to 1 Rh of the surface.", "closest_bonds": ["adsorbate Zr (which had bonds to 5 C and 3 N) to surface Rh, 2.76 Å", "adsorbate Zr (which had bonds to 5 C and 3 N) to surface Rh, 2.88 Å"], "energy_from_the_same_zero_eV": -2.95}, {"binding": "It is split into C9H17N2Zr (bonded to the surface's Rh) and C2H6N (bonded to the surface's Rh). Within the adsorbate 1 Zr–N bond opened.", "energy_from_the_same_zero_eV": -2.92}], "structure": {"about": "In Å, from the slab's nearest atom, with z along the outward normal.", "cell_ang": [[10.714, 0.0, 0.0], [-5.357, 9.279, 0.0], [0.0, 0.0, 30.0]], "adsorbate": ["Zr -4.03 0.77 2.77", "C -3.98 -0.52 5.09", "C -5.16 0.24 5.14", "C -4.83 1.60 5.16", "C -3.41 1.70 5.17", "C -2.90 0.39 5.14", "H -3.90 -1.59 5.07", "H -6.16 -0.16 5.17", "H -5.53 2.42 5.22", "H -2.83 2.60 5.25", "H -1.85 0.13 5.19", "C -6.00 -1.70 2.75", "N -5.91 -0.29 2.36", "C -7.18 0.34 2.71", "H -6.26 -1.80 3.82", "H -6.80 -2.21 2.18", "H -5.07 -2.23 2.55", "H -7.44 0.17 3.76", "H -8.02 -0.11 2.12", "H -7.18 1.41 2.50", "C -0.87 0.36 2.70", "N -2.15 -0.28 2.37", "C -2.05 -1.68 2.79", "H -0.59 0.19 3.75", "H -0.04 -0.09 2.10", "H -0.88 1.43 2.49", "H -1.24 -2.19 2.22", "H -1.78 -1.75 3.85", "H -2.97 -2.22 2.60", "C -5.19 3.72 2.78", "N -4.03 2.93 2.39", "C -2.85 3.72 2.75", "H -5.24 4.66 2.19", "H -5.12 4.02 3.84", "H -6.13 3.18 2.62", "H -2.80 4.65 2.14", "H -2.90 4.04 3.80", "H -1.92 3.17 2.58"], "nearest_atoms_of_the_slab": ["Rh 0.00 0.00 0.00", "Rh -8.08 0.00 0.00", "Rh -2.65 -0.03 0.31", "Rh -5.42 -0.02 0.29", "Rh -2.69 4.65 0.00", "Rh -4.04 2.36 0.32", "Rh -6.72 -2.34 0.00", "Rh -5.39 4.65 0.00", "Rh -1.35 -2.34 0.00", "Rh -1.34 2.33 0.01", "Rh -6.75 2.34 0.01", "Rh -4.04 -2.35 0.01", "Rh 1.32 -2.32 0.00", "Rh 1.32 2.34 0.01", "Rh 0.00 4.63 0.01", "Rh -8.07 4.63 0.01"]}}, "as_the_other_functionals_relaxed_it": {"rev-vdW-DF2": {"lattice_longer_by_percent": 0.6, "bond_from_its_N_to_Rh_ang": 2.15}, "vdW-DF2": {"lattice_longer_by_percent": 4.3, "bond_from_its_N_to_Rh_ang": 2.25}}, "orbital_levels_from_the_vacuum_eV": {"about": "An empty level within 1.2 eV of the vacuum is left out.", "r²SCAN+rVV10": {"free_adsorbate": {"highest_filled": -4.51}}}, "runs_below": "They are those on the slab with its adsorbate, and any that ran out of memory. The references' had like inputs, and are left out with their warnings. The first steps were stopped after six on purpose, which the DFT code can call a failure.", "run_times": ["run in the DFT code that needed more memory, 2 runs: 65 to 593 s each on 8 vCPUs (AMD EPYC).", "relaxations with a learned potential, and not DFT (102 atoms): 52 s on one shared H100.", "search for poses with the learned potential PET-MAD-S 1.6.0 and D3, 2 runs (102 atoms): 1,647 to 1,718 s each on 16 vCPUs (AMD EPYC).", "r²SCAN+rVV10 first steps from several poses in the DFT code, 3 runs (102 atoms): 685 to 1,924 s each on 8 vCPUs (AMD EPYC, Intel Xeon).", "r²SCAN+rVV10 relaxation, 3 runs (102 atoms): 334 to 1,754 s each on 8 vCPUs (Intel Xeon).", "r²SCAN+rVV10 single point (102 atoms): 412 s on 16 vCPUs (AMD EPYC).", "r²SCAN+rVV10 single point, 2 runs (102 atoms): 880 to 1,199 s each on 8 vCPUs (Intel Xeon).", "rev-vdW-DF2 relaxation (102 atoms): 203 s on 8 vCPUs (AMD EPYC).", "rev-vdW-DF2 single point (102 atoms): 118 s on 8 vCPUs (AMD EPYC).", "vdW-DF2 relaxation (102 atoms): 2,484 s on 8 vCPUs (Intel Xeon).", "vdW-DF2 single point (102 atoms): 241 s on 16 vCPUs (Intel Xeon)."]}